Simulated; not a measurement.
{"formula": "HgTcO4F", "space_group": "C2/m", "property": "electric field gradients and quadrupole couplings", "method": {"name": "r²SCAN+rVV10", "program": "dft", "known_error": "These runs use's own PAW data, which differ from the ground state's."}, "notes": ["The gradients are for atoms at rest. Vzz is the tensor's principal value of largest size. A coupling is the size of eQVzz/h, for the isotope's tabulated quadrupole moment Q (Stone, IAEA, INDC(NDS)-0833, 2021). A site's number counts its element's sites in the structure's order.", "Spin–orbit coupling is left out, which can move the gradients at and beside Hg. In our tests it moved some heavy elements' by next to nothing, and Bi's in Bi₂Se₃ by over half.", "We haven't compared a gradient at Hg with measurement, so the known error doesn't cover it.", "The remaining notes are on the crystal's structure and ground state.", "The gap in r²SCAN+rVV10 is typically 20 to 30% too narrow, by our tests."], "caution": "Some of these results are doubtful; see the notes after them.", "structure": {"cell": {"a": 9.166, "b": 7.566, "c": 7.635, "beta": 112.16}, "sites": [["Hg", "4i", 0.2014, 0, 0.1358], ["Tc", "4i", 0.3642, 0, 0.7308], ["O", "4i", 0.3345, 0, 0.4982], ["O", "4i", 0.4319, 0, 0.1353], ["O", "8j", 0.2217, 0.3167, 0.2201], ["F", "4i", 0.0131, 0, 0.8264]], "relaxed_in": "r²SCAN+rVV10", "starting_structure": "a calculated one from the Alexandria database"}, "values": {"sites": {"Hg": {"Vzz_1e21_V_per_m2": -31.1, "asymmetry": 0.32, "Vzz_axis": "along a (along its bonds to F and O)", "isotope": "201Hg", "quadrupole_coupling_size_MHz": 291, "highest_NQR_line_MHz": 148}, "Tc": {"Vzz_1e21_V_per_m2": 3.14, "asymmetry": 0.23, "isotope": "99Tc", "quadrupole_coupling_size_MHz": 9.8, "highest_NQR_line_MHz": 1.63}, "O1": {"Vzz_1e21_V_per_m2": 3.39, "asymmetry": 0.99, "isotope": "17O", "quadrupole_coupling_size_MHz": 2.1, "highest_NQR_line_MHz": 0.555}, "O2": {"Vzz_1e21_V_per_m2": 8.17, "asymmetry": 0.1, "isotope": "17O", "quadrupole_coupling_size_MHz": 5.05, "highest_NQR_line_MHz": 1.51}, "O3": {"Vzz_1e21_V_per_m2": 4.54, "asymmetry": 0.46, "isotope": "17O", "quadrupole_coupling_size_MHz": 2.81, "highest_NQR_line_MHz": 0.812}, "F": {"Vzz_1e21_V_per_m2": 11.0, "asymmetry": 0.71}}}, "ground_state": {"method": "r²SCAN+rVV10", "program": "dft", "energy_above_hull_meV_per_atom": 48, "magnetic_order": "none"}, "notes_on_the_results": {"notes": ["Where the asymmetry is near 1, Vzz's sign and axis say little."]}, "run_times": {"this_property": ["r²SCAN+rVV10 single point with electric field gradients (14 atoms, 192 k-points): 48 s on 4 vCPUs (Intel Xeon)."]}}